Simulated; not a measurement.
{"formula": "PrPS", "space_group": "Pnma", "property": "lattice thermal conductivity", "of": {"temperature_K": 300}, "method": {"name": "the phonons' Boltzmann equation with three-phonon, four-phonon and isotope scattering, and wave-like tunnelling between branches, on forces from r²SCAN", "program": "Our DFT code, phono3py 4.13 and FourPhonon 1.3, with our own scripts for the force constants", "known_error": "In our test of r²SCAN near 300 K on 44 crystals that are bonded in three dimensions, it lay typically 13% above single crystals' measured values and 50% above polycrystals', and one in ten was off by a factor of 2."}, "notes": ["The crystal is taken as perfectly ordered, and any mixing of its elements on one kind of site, as in a solid solution, would usually lower the conductivity, and greatly if their masses differ widely.", "The conductivity is a mean over directions, for the perfect lattice as it is at 0 K, whether or not that survives to this temperature.", "The force constants were fitted to the forces in 58 randomly displaced supercells, with Born charges found by perturbation theory in our DFT code with r²SCAN.", "The strongest bonds set the cubic forces' share, which says little of a loosely held atom.", "The carriers' medians are weighted by the heat that each mode carries, and that of the free path needn't be the product of the other two. These medians follow whichever modes still carry the heat, so more scattering can raise them.", "The carriers' speed along a direction is only its part that way, and the figures that name no direction are of the mean.", "Branches are counted from the lowest at each wavevector.", "The phonons' mesh has 243 wavevectors, and a listed mode's share of the heat is that of all its equivalent wavevectors together. The modes nearest Γ also stand for the longer waves that the mesh misses, so their shares, and those of the lowest frequencies, depend on the mesh.", "Tunnelling between branches is in the conductivity, and is left out of the shares of the heat and of the medians.", "The 4f levels of Pr, which scatter phonons and hold heat in a real crystal, are left out.", "An element's sites are numbered in the order in which the structure lists them.", "Wavevectors q are in the reciprocal axes of the conventional cell.", "Our tests of these vibrations against measurement had no crystal with a partly filled 4f shell in the core.", "The remaining notes are on the crystal's structure and ground state.", "Pr is calculated as trivalent, with its 4f electrons held in the core, so their moment and levels are left out. Its PAW file is pslibrary's, regenerated with an added f projector that was set by agreement with VASP."], "caution": "The crystal's structure or ground state is in some doubt; see the notes after the results.", "structure": {"cell": {"a": 5.638, "b": 5.562, "c": 17.316}, "sites": [["Pr", "4c", 0.0175, 0.25, 0.1372], ["Pr", "4c", 0.4828, 0.25, 0.8517], ["P", "8d", 0.1926, 0.0467, 0.5028], ["S", "4c", 0.016, 0.25, 0.3105], ["S", "4c", 0.487, 0.25, 0.6822]], "relaxed_in": "r²SCAN", "starting_structure": "a calculated one from the Materials Project"}, "values": {"conductivity_W_per_m_K": 5.8, "conductivity_by_axis_W_per_m_K": {"a": 6.0, "b": 8.2, "c": 3.3}, "isotopically_pure_conductivity_W_per_m_K": 5.9, "conductivity_in_100_nm_grains_W_per_m_K": 3.8, "conductivity_by_axis_within_one_100_nm_grain_W_per_m_K": {"a": 4.0, "b": 5.6, "c": 1.9}, "frequency_below_which_heat_is_carried_in_100_nm_grains_cm-1": {"50%": 76, "90%": 154}, "percent_of_heat_by_the_lowest_three_branches_in_100_nm_grains": 37, "lattice_thermal_diffusivity_mm2_per_s": 3.5, "isochoric_heat_capacity_MJ_per_m3_K": 1.67, "heat_carriers": {"median_free_path_nm": 40, "median_speed_km_per_s": 2.6, "median_lifetime_ps": 14, "percent_of_heat_capacity_that_carries_half_the_heat": 1.5}, "heat_carriers_along_the_best_direction": {"median_speed_km_per_s": 2.0, "median_lifetime_ps": 13, "percent_of_heat_capacity_that_carries_half_the_heat": 1.3}, "heat_carriers_along_the_worst_direction": {"median_speed_km_per_s": 1.9, "median_lifetime_ps": 21, "percent_of_heat_capacity_that_carries_half_the_heat": 0.35}, "frequency_below_which_heat_is_carried_cm-1": {"50%": 62, "90%": 139}, "percent_of_heat_by_frequency_cm-1": {"0 to 20": 10, "20 to 40": 17, "40 to 60": 22, "60 to 80": 20, "80 to 100": 10, "100 to 120": 6, "120 to 140": 5, "140 to 160": 4, "160 to 180": 1, "180 to 200": 1, "over 200": 5}, "percent_of_heat_by_branch": {"1": 20, "2": 18, "3": 12, "4": 5, "5": 8, "6": 4, "7 to 72": 33}, "modes_that_carry_the_most_heat": [{"branch": 5, "at": "q = (1/9, 1/9, 1/3)", "equivalent_wavevectors": 8, "frequency_cm-1": 57, "speed_km_per_s": 4.6, "lifetime_ps": 21, "percent_of_heat": 2.8}, {"branch": 3, "at": "q = (1/9, 1/9, 0)", "equivalent_wavevectors": 4, "frequency_cm-1": 49, "speed_km_per_s": 5.0, "lifetime_ps": 28, "percent_of_heat": 2.4}, {"branch": 2, "at": "q = (0, 1/9, 0)", "equivalent_wavevectors": 2, "frequency_cm-1": 20, "speed_km_per_s": 3.0, "lifetime_ps": 120, "percent_of_heat": 2.2}, {"branch": 2, "at": "q = (1/9, 0, 0)", "equivalent_wavevectors": 2, "frequency_cm-1": 19, "speed_km_per_s": 2.8, "lifetime_ps": 130, "percent_of_heat": 2.1}, {"branch": 1, "at": "q = (1/9, 1/9, 1/3)", "equivalent_wavevectors": 8, "frequency_cm-1": 34, "speed_km_per_s": 2.9, "lifetime_ps": 38, "percent_of_heat": 2.0}, {"branch": 5, "at": "q = (0, 1/9, 1/3)", "equivalent_wavevectors": 4, "frequency_cm-1": 48, "speed_km_per_s": 4.9, "lifetime_ps": 22, "percent_of_heat": 1.9}, {"branch": 2, "at": "q = (0, 1/9, 1/3)", "equivalent_wavevectors": 4, "frequency_cm-1": 32, "speed_km_per_s": 3.3, "lifetime_ps": 46, "percent_of_heat": 1.8}, {"branch": 1, "at": "q = (1/9, 0, 1/3)", "equivalent_wavevectors": 4, "frequency_cm-1": 26, "speed_km_per_s": 2.7, "lifetime_ps": 64, "percent_of_heat": 1.7}], "heat_capacity_weighted_anharmonic_linewidth_percent_of_frequency": 0.95, "cubic_forces_at_classical_thermal_displacements_percent_of_harmonic": 17, "four_phonon_percent_of_heat_carrying_phonons_scattering": 4, "tunnelling_percent_of_conductivity": 3}, "ground_state": {"method": "r²SCAN", "program": "our DFT code", "energy_above_hull_meV_per_atom": 0, "magnetic_order_without_4f_moments": "none"}, "notes_on_the_results": {"notes": ["The conductivity would be 5% higher without four-phonon scattering, and 1% lower in the relaxation-time approximation.", "Our own correction for the longest sound waves, which phono3py's mesh samples poorly, gives 12% of the conductivity.", "The grains' walls are taken to scatter every phonon. The conductivity in grains includes 0.19 W/(m K) of tunnelling, which was calculated again with the walls' scattering added to the modes' widths. The values by axis within one grain include tunnelling.", "Tunnelling isn't calculated again for the mean values without four-phonon scattering and with one isotope of each element, but is held at 0.18 W/(m K).", "By the fitted force constants, the lowest optical mode at Γ is 45 cm⁻¹, moving the atoms mostly along b, with 81% of its kinetic energy on Pr (41% on Pr1 and 40% on Pr2) and 18% on S; and the lowest mode of the waves that double the cell, at q = (0, 0, 1/2), is 26 cm⁻¹, moving the atoms mostly along a, with 71% of its kinetic energy on Pr (36% on Pr1 and 35% on Pr2), 15% on S and 13% on P. Under 40 cm⁻¹ the fit can be off by tens of cm⁻¹, and can hide a weak instability. A mode can be low because its atoms are heavy, so these shares needn't show which atom is held most loosely.", "A separate calculation of its harmonic spectrum, by frozen waves, found no imaginary mode at its own wavevectors.", "The remaining notes are on the crystal's structure and ground state.", "Learned potentials relaxed some other structures of this formula and put them higher, and DFT didn't calculate them, so one may still be lower.", "In r²SCAN, a gap as narrow as this crystal's is often half the real one, or less."]}, "run_times": {"this_property": ["Drawing of randomly displaced supercells: 2 s on 4 vCPUs (AMD EPYC).", "Our DFT code, r²SCAN single point, 62 runs: from 31 s (72 atoms, 16 k-points) to 3.2 min (120 atoms, 16 k-points) on 16 vCPUs, summing to 78 min.", "Our DFT code, r²SCAN DFPT permittivity and Born charges with their ground state (24 atoms, 50 k-points, 6×6×6 k-mesh for the field's response in a reduced basis): 6.5 min on 16 vCPUs (AMD EPYC).", "phono3py and FourPhonon, phonon Boltzmann transport with three-phonon scattering and randomly sampled four-phonon processes, after a fit of force constants to given forces (24 atoms, 243 three-phonon q-points): 5.9 min on 16 vCPUs (AMD EPYC).", "Together these used 24 vCPU-hours."]}}